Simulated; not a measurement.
{"material": "amorphous Si₀.₉Mg₀.₁O₁.₉ on monolayer WS₂", "family": "amorphous insulators on monolayer channels", "design": {"channel": "WS2", "host": "Si", "guest": "Mg", "share": 0.1, "nitrogen": 0}, "what": "one cell of amorphous Si₀.₉Mg₀.₁O₁.₉", "formula": "Mg4O76Si36", "method": "Quenched from the melt with the learned potential PET-MAD, which also gave the vibrations, and relaxed with its cell in r²SCAN (our DFT code). The gap with vibrations is from one snapshot, so its difference from the gap at rest is noisy. A gap is at Γ. It passes over one filled level for every 20 anions, and up to as many empty ones that are spread over fewer than ten atoms. The optical permittivity is from r²SCAN in VASP.", "check_against_measurements": {"summary": "This method failed its check, against 20 barriers for holes by photoemission on MoS₂ and WS₂ of one or more layers. A change of insulator was 1.31 eV off (root mean square), where 0.5 was allowed and predicting no change gives 1.28. The values were 1.0 eV off, and the worst, one each of TiO₂ and ZnO, 2.5 eV. Three changes of channel on silica were 0.95 eV off, against 0.57. Six conduction edges by internal photoemission were from 0.4 eV too low to 1.4 eV too high. These figures are from before hydrogen was tethered to the anions in the melt. The channel's gap, which the barrier for electrons subtracts, is unchecked, as are the density, the permittivity and the bonds.", "properties": {}}, "caveats": ["By our own rule, a cell is partly crystallised if its cations' strongest Bragg peak is over half a perfect crystal's. Glassy ones have 0.15 to 0.4 of it, and some lie between.", "The hybrid's gaps of these glasses can miss those of real films by about 2 eV either way. Silica's is 9.9 eV against a measured 8.9 (Afanas'ev and Stesmans, 2000)."], "quench_ps": 13.8, "partly_crystallised": false, "density_g_cm3": 2.393, "optical_permittivity_zz": 2.251, "gap_ev": {"r2scan": 5.432, "hse06": 6.542, "dielectric_dependent_pbe0": 9.308, "dielectric_dependent_pbe0_with_vibrations": 9.136}, "cations": {"Mg": {"anions_around": 4.5, "median_bond_angstrom": 2.121}, "Si": {"anions_around": 4.028, "median_bond_angstrom": 1.624}}, "largest_force_left_ev_angstrom": 0.034, "structure_from_learned_potential": {"lattice_angstrom": [[11.757, 0.0, 0.0], [0.0, 11.757, 0.0], [0.0, 0.0, 11.757]], "sites_fractional": [["O", 0.6595, 0.1112, 0.0365], ["Si", 0.9133, 0.199, 0.4612], ["O", 0.0986, 0.9739, 0.5992], ["Si", 0.9604, 0.0124, 0.6088], ["Si", 0.1267, 0.0703, 0.1987], ["O", 0.7019, 0.4832, 0.3067], ["O", 0.9385, 0.1469, 0.5865], ["Si", 0.4539, 0.196, 0.1998], ["Mg", 0.5155, 0.9916, 0.3868], ["O", 0.2492, 0.2242, 0.909], ["O", 0.8271, 0.6543, 0.6852], ["O", 0.5599, 0.8442, 0.3566], ["O", 0.3108, 0.7349, 0.8589], ["O", 0.613, 0.9866, 0.8526], ["Si", 0.2672, 0.2057, 0.0424], ["O", 0.9135, 0.2465, 0.0249], ["O", 0.8414, 0.8757, 0.3197], ["Si", 0.6533, 0.0686, 0.1654], ["O", 0.8659, 0.8648, 0.091], ["O", 0.3572, 0.0042, 0.4532], ["O", 0.216, 0.236, 0.6982], ["Si", 0.5289, 0.2995, 0.5287], ["O", 0.4455, 0.6168, 0.6843], ["Si", 0.1975, 0.7118, 0.778], ["O", 0.2186, 0.017, 0.2856], ["O", 0.2395, 0.3223, 0.1072], ["Si", 0.6579, 0.5152, 0.4317], ["Mg", 0.8325, 0.5751, 0.2414], ["O", 0.0298, 0.2009, 0.8386], ["Si", 0.4173, 0.7482, 0.6463], ["O", 0.001, 0.6448, 0.2903], ["Mg", 0.6754, 0.3763, 0.1823], ["Si", 0.334, 0.6451, 0.1941], ["O", 0.9616, 0.0374, 0.9771], ["O", 0.192, 0.4131, 0.5757], ["Si", 0.6249, 0.3145, 0.7595], ["O", 0.1088, 0.4888, 0.1634], ["O", 0.5321, 0.3036, 0.1983], ["O", 0.5153, 0.7876, 0.9251], ["O", 0.5075, 0.8357, 0.7079], ["Si", 0.0958, 0.9494, 0.7414], ["O", 0.8662, 0.4239, 0.1702], ["Si", 0.7823, 0.8375, 0.1978], ["O", 0.7849, 0.25, 0.4477], ["Si", 0.1226, 0.2616, 0.3633], ["O", 0.564, 0.2009, 0.4313], ["Si", 0.0223, 0.7142, 0.9528], ["Si", 0.0825, 0.6223, 0.1786], ["O", 0.2848, 0.7868, 0.6608], ["O", 0.1142, 0.8082, 0.4215], ["O", 0.4067, 0.6872, 0.3009], ["O", 0.5261, 0.0739, 0.2239], ["Si", 0.7718, 0.4532, 0.8894], ["Si", 0.2882, 0.0941, 0.3773], ["O", 0.1829, 0.1031, 0.0777], ["O", 0.1969, 0.3692, 0.325], ["O", 0.7705, 0.524, 0.5144], ["O", 0.9115, 0.0852, 0.3797], ["O", 0.7162, 0.1691, 0.2469], ["Si", 0.9261, 0.1548, 0.9203], ["O", 0.3341, 0.4268, 0.7451], ["O", 0.8719, 0.9367, 0.5363], ["O", 0.3289, 0.5065, 0.1995], ["O", 0.2014, 0.6895, 0.1955], ["O", 0.3633, 0.1855, 0.3043], ["O", 0.8008, 0.1318, 0.8637], ["O", 0.1088, 0.8193, 0.7664], ["O", 0.4228, 0.7597, 0.5085], ["O", 0.0609, 0.843, 0.9898], ["Si", 0.1198, 0.5301, 0.5891], ["Si", 0.7927, 0.6893, 0.8124], ["Si", 0.692, 0.1705, 0.3854], ["O", 0.9053, 0.4514, 0.9324], ["O", 0.3875, 0.6901, 0.0761], ["O", 0.7508, 0.3674, 0.7838], ["O", 0.6889, 0.94, 0.1794], ["O", 0.395, 0.1714, 0.0768], ["O", 0.5693, 0.4199, 0.4808], ["Si", 0.4121, 0.6956, 0.942], ["Si", 0.9802, 0.9299, 0.0581], ["Si", 0.4396, 0.5111, 0.7744], ["Si", 0.5001, 0.7313, 0.3941], ["O", 0.1758, 0.6061, 0.6882], ["O", 0.5882, 0.6328, 0.4324], ["O", 0.1781, 0.0392, 0.8027], ["O", 0.1212, 0.6509, 0.8856], ["O", 0.7279, 0.388, 0.0092], ["O", 0.1285, 0.5914, 0.4663], ["O", 0.9827, 0.509, 0.6107], ["O", 0.9027, 0.7199, 0.8858], ["O", 0.1966, 0.1754, 0.4433], ["O", 0.5467, 0.426, 0.7698], ["O", 0.9991, 0.6524, 0.075], ["Si", 0.165, 0.1776, 0.8118], ["Si", 0.8755, 0.5909, 0.5746], ["Mg", 0.2364, 0.869, 0.5113], ["Si", 0.2868, 0.3428, 0.646], ["O", 0.0826, 0.1898, 0.2519], ["O", 0.4414, 0.5659, 0.9006], ["O", 0.5966, 0.2122, 0.8473], ["O", 0.6089, 0.2615, 0.6343], ["O", 0.3955, 0.3001, 0.5667], ["O", 0.727, 0.5799, 0.8692], ["O", 0.7016, 0.0343, 0.4202], ["Si", 0.5835, 0.8527, 0.8238], ["Si", 0.6683, 0.1054, 0.898], ["O", 0.9595, 0.9847, 0.7445], ["O", 0.926, 0.6858, 0.4878], ["Si", 0.8721, 0.3755, 0.0456], ["Si", 0.8318, 0.9743, 0.4097], ["Si", 0.0469, 0.6934, 0.4182], ["Si", 0.2221, 0.4205, 0.1993], ["O", 0.7511, 0.7085, 0.201], ["O", 0.0054, 0.2936, 0.4287], ["O", 0.0323, 0.9757, 0.1767], ["O", 0.7061, 0.7941, 0.8077]]}, "structure_after_r2scan": {"lattice_angstrom": [[11.656, -0.282, 0.028], [-0.282, 11.634, -0.122], [0.028, -0.122, 11.902]], "sites_fractional": [["O", 0.6582, 0.1119, 0.0378], ["Si", 0.9169, 0.2003, 0.4648], ["O", 0.0981, 0.9747, 0.6], ["Si", 0.9597, 0.0104, 0.6069], ["Si", 0.1268, 0.0694, 0.198], ["O", 0.7082, 0.4875, 0.3187], ["O", 0.9406, 0.1463, 0.5872], ["Si", 0.4574, 0.1963, 0.2017], ["Mg", 0.5146, 0.9954, 0.391], ["O", 0.2576, 0.2208, 0.9088], ["O", 0.846, 0.6607, 0.689], ["O", 0.5678, 0.8486, 0.3722], ["O", 0.3112, 0.7344, 0.8588], ["O", 0.6165, 0.9873, 0.8505], ["Si", 0.2707, 0.2051, 0.0415], ["O", 0.9141, 0.2594, 0.0275], ["O", 0.8349, 0.8771, 0.3134], ["Si", 0.651, 0.0666, 0.1644], ["O", 0.8576, 0.8614, 0.0869], ["O", 0.3538, 0.0064, 0.4515], ["O", 0.2104, 0.2282, 0.6985], ["Si", 0.5242, 0.2919, 0.5283], ["O", 0.4471, 0.6136, 0.6844], ["Si", 0.1965, 0.7113, 0.7765], ["O", 0.2162, 0.0158, 0.2833], ["O", 0.2384, 0.3224, 0.104], ["Si", 0.6547, 0.5153, 0.4396], ["Mg", 0.8345, 0.5865, 0.2506], ["O", 0.0331, 0.203, 0.8467], ["Si", 0.4189, 0.7437, 0.6459], ["O", 0.0063, 0.6429, 0.2903], ["Mg", 0.6777, 0.3947, 0.1819], ["Si", 0.341, 0.6509, 0.1903], ["O", 0.9519, 0.0437, 0.9848], ["O", 0.1881, 0.4054, 0.574], ["Si", 0.6202, 0.3122, 0.7587], ["O", 0.1102, 0.4885, 0.1618], ["O", 0.5421, 0.3045, 0.2052], ["O", 0.5218, 0.7853, 0.9186], ["O", 0.5139, 0.8346, 0.7038], ["Si", 0.0897, 0.9452, 0.7385], ["O", 0.8575, 0.4396, 0.1641], ["Si", 0.7729, 0.836, 0.1935], ["O", 0.7895, 0.2513, 0.4515], ["Si", 0.1274, 0.2638, 0.3625], ["O", 0.5644, 0.1927, 0.4323], ["Si", 0.0226, 0.7179, 0.9552], ["Si", 0.0872, 0.6234, 0.1783], ["O", 0.2876, 0.7837, 0.6645], ["O", 0.1217, 0.8038, 0.4274], ["O", 0.4153, 0.6925, 0.297], ["O", 0.5224, 0.0718, 0.2217], ["Si", 0.7706, 0.456, 0.8845], ["Si", 0.2867, 0.0946, 0.3761], ["O", 0.1843, 0.0995, 0.0776], ["O", 0.2033, 0.374, 0.3214], ["O", 0.7583, 0.5243, 0.5321], ["O", 0.9143, 0.0865, 0.381], ["O", 0.7201, 0.1625, 0.2502], ["Si", 0.9258, 0.1618, 0.9273], ["O", 0.3299, 0.422, 0.7412], ["O", 0.8713, 0.9324, 0.5299], ["O", 0.3335, 0.5111, 0.1916], ["O", 0.2089, 0.6933, 0.1967], ["O", 0.3658, 0.1876, 0.305], ["O", 0.8013, 0.1404, 0.8668], ["O", 0.1059, 0.8145, 0.759], ["O", 0.4186, 0.7539, 0.5092], ["O", 0.0588, 0.8523, 0.9871], ["Si", 0.1176, 0.5224, 0.5885], ["Si", 0.7964, 0.6922, 0.811], ["Si", 0.6952, 0.1692, 0.3862], ["O", 0.9045, 0.461, 0.9288], ["O", 0.3923, 0.6967, 0.0727], ["O", 0.7496, 0.3677, 0.779], ["O", 0.6803, 0.9357, 0.1746], ["O", 0.3982, 0.1765, 0.079], ["O", 0.563, 0.4146, 0.4807], ["Si", 0.4124, 0.6958, 0.9389], ["Si", 0.9735, 0.9326, 0.057], ["Si", 0.4382, 0.5078, 0.7732], ["Si", 0.503, 0.7315, 0.3986], ["O", 0.1731, 0.5997, 0.6897], ["O", 0.5851, 0.6314, 0.4372], ["O", 0.1719, 0.0351, 0.8075], ["O", 0.1174, 0.6542, 0.8848], ["O", 0.7244, 0.3915, 0.0026], ["O", 0.1288, 0.5843, 0.4677], ["O", 0.978, 0.5003, 0.6076], ["O", 0.8997, 0.7214, 0.8951], ["O", 0.1974, 0.1777, 0.441], ["O", 0.5435, 0.4231, 0.7708], ["O", 0.0061, 0.6574, 0.0775], ["Si", 0.1658, 0.1747, 0.8157], ["Si", 0.876, 0.587, 0.5784], ["Mg", 0.2457, 0.8677, 0.5157], ["Si", 0.2813, 0.3356, 0.6423], ["O", 0.0861, 0.1899, 0.2514], ["O", 0.4358, 0.5638, 0.8986], ["O", 0.5941, 0.2111, 0.8483], ["O", 0.6006, 0.257, 0.6346], ["O", 0.3889, 0.2904, 0.5641], ["O", 0.7238, 0.5801, 0.8604], ["O", 0.7026, 0.0338, 0.4231], ["Si", 0.5899, 0.852, 0.8187], ["Si", 0.6677, 0.1097, 0.9006], ["O", 0.9532, 0.9781, 0.74], ["O", 0.9262, 0.6744, 0.4831], ["Si", 0.8681, 0.3871, 0.0413], ["Si", 0.8296, 0.9734, 0.4078], ["Si", 0.0515, 0.6862, 0.42], ["Si", 0.2235, 0.4221, 0.1955], ["O", 0.7405, 0.704, 0.1984], ["O", 0.0118, 0.2969, 0.4295], ["O", 0.0259, 0.9747, 0.1769], ["O", 0.7127, 0.7965, 0.8007]]}, "run_times": ["r²SCAN and HSE06 on the channel in our DFT code, 2 runs (3 to 12 atoms): 22 to 28 s each on 16 vCPUs (AMD EPYC, Intel Xeon).", "melt, quench and vibrations of the glass with PET-MAD, 6 runs (116 atoms): 1,085 to 1,237 s each on 4 vCPUs (Intel Xeon).", "r²SCAN relaxation of the glass in our DFT code, 6 runs (116 atoms): 180 to 485 s each on 16 vCPUs (AMD EPYC, Intel Xeon).", "levels of the glass in our DFT code, once with HSE06 and twice with dielectric-dependent PBE0, 6 runs (116 atoms): 208 to 313 s each on 16 vCPUs (AMD EPYC).", "melt and quench of the film with PET-MAD, 16 runs (140 atoms): 2,086 to 3,187 s each on 4 vCPUs (AMD EPYC).", "relaxation of the sheet on the film with PET-MAD and D3, 16 runs (176 atoms): 417 to 777 s each on 4 vCPUs (AMD EPYC).", "r²SCAN+rVV10 relaxation of the stack in our DFT code, 16 runs (176 atoms): 68 to 147 s each on 16 vCPUs (AMD EPYC, Intel Xeon)."]}